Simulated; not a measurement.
{"formula": "YAg2GaS4", "space_group": "P1", "property": "point defect", "of": {"defect": "Mg on Y's site", "site": ["Y", "1a", 0.3793, 0.5927, 0.9736]}, "method": {"name": "r²SCAN supercell at one k-point, searched from several starting structures in PBEsol, corrected for its size, and set against HSE06's band edges", "program": "VASP 6.6.1, with our DFT code for the band edges and the permittivity, and pydefect 0.10.1 for the correction", "known_error": "Twenty-four acceptors' levels were 0.26 eV from measured ones on average, and mostly too deep, and localised holes were up to 0.8 eV too deep; formation energies were 0.5 eV off for Schottky and Frenkel pairs, nearly all in halides, and a like calculation of neutral oxygen vacancies was 0.8 eV off."}, "notes": ["Charges from +1 to −1 were calculated, in a supercell of 64 atoms whose images lie 12.2 Å apart. There, at one mean-value k-point, away from Γ, VASP relaxed eleven defect structures with PBEsol, and then, with r²SCAN, the best at each charge that the defect held. A relaxation stops, often at its first step in the second functional, once it is predicted to gain under 4 meV more in the first or 8 meV in the second, and that gain is counted. One that runs out of steps may have up to 50 meV left. The size correction (after Kumagai and Oba) uses a static permittivity of 10.6 to 13.5 by axis. Of two sites it is on the one that is lowest at a charge of −1, by 0.18 eV in PBEsol. Its other charges were started only there, and on another site its levels may differ.", "The remaining notes are on the crystal's structure and ground state.", "r²SCAN puts Cu's and Ag's filled d levels too high, so such a compound's gap is typically 0.6 to 1.1 eV too narrow, and can close."], "caution": "Some of these results are doubtful; see the notes after them.", "structure": {"cell": {"a": 7.535, "b": 7.786, "c": 7.801, "alpha": 103.25, "beta": 109.99, "gamma": 112.96}, "sites": [["Ag", "1a", 0, 0, 0], ["Ag", "1a", 0.2212, 0.9388, 0.4368], ["Ag", "1a", 0.4782, 0.1818, 0.1636], ["Ag", "1a", 0.7244, 0.4127, 0.9578], ["Y", "1a", 0.3793, 0.5927, 0.9736], ["Y", "1a", 0.8565, 0.0787, 0.4417], ["Ga", "1a", 0.4332, 0.5495, 0.5205], ["Ga", "1a", 0.9695, 0.5799, 0.5732], ["S", "1a", 0.2873, 0.372, 0.1832], ["S", "1a", 0.3479, 0.3088, 0.6533], ["S", "1a", 0.3521, 0.7784, 0.6914], ["S", "1a", 0.4241, 0.8868, 0.2559], ["S", "1a", 0.812, 0.7776, 0.6268], ["S", "1a", 0.8255, 0.7899, 0.1558], ["S", "1a", 0.8793, 0.3556, 0.2738], ["S", "1a", 0.929, 0.3911, 0.7578]], "relaxed_in": "r²SCAN", "starting_structure": "a calculated one from the Alexandria database"}, "values": {"host_band_gap_eV": 1.76, "stable_charges": [1, 0, -1], "transition_levels": [{"charges": "+1/0", "above_valence_band_eV": null, "below_conduction_band_eV": null}, {"charges": "0/-1", "above_valence_band_eV": 0.5, "below_conduction_band_eV": 1.25}], "formation_energy_with_fermi_level_at_valence_band_top_eV": {"+1": 0.47, "0": 0.52, "-1": 1.02}, "formation_energy_with_fermi_level_in_mid_gap_eV": 0.14, "growth_for_these_energies": {"favours_the_defect": "most", "chemical_potentials_from_elements_at_0_K_eV": {"Mg": -3.32, "Y": -6.02}, "in_equilibrium_with": ["the phases into which the crystal would decompose, in its place", "solid YAgS₂ (structure by analogy)", "solid AgS₂ (structure by analogy)", "solid Ag₂S from the Materials Project", "solid MgS from the Materials Project"]}, "unpaired_electrons": {"+1": 0, "0": 1, "-1": 0}}, "ground_state": {"method": "r²SCAN", "program": "our DFT code", "energy_above_hull_meV_per_atom": 92, "magnetic_order": "none"}, "notes_on_the_results": {"notes": ["Aligned by the mean electrostatic potential, HSE06's valence-band top lies 0.44 eV below r²SCAN's, and its conduction-band bottom 0.18 eV above r²SCAN's, whose gap is 1.14 eV with the supercell's settings. Unless it is said below, a deep level stays put while those edges move, so its depth changes by that edge's shift.", "The level (+1/0) isn't settled, since if the localised hole comes out too deep, it comes out too near the valence band. The crossing (+1/−1) doesn't depend on that, and lies 0.27 eV above the valence-band top. At the level (0/−1) the hole is localised on and around one Ag (one with 3 S neighbours), though it is at the point of spreading. Its energy is taken from the orbital that it empties, in the distorted cell with that orbital filled, since r²SCAN would spread it out, and moves with the valence-band top from r²SCAN to HSE06. In our tests holes that spread this far over their neighbours came out 0.2 to 0.3 eV too deep in a cell of the usual size.", "At a charge of −1, it has 6 S at 2.44 to 2.92 Å, where Y had 6 S at 2.60 to 2.89 Å. At a charge of +1, it has 6 S at 2.53 to 2.95 Å, where Y had 6 S at 2.60 to 2.89 Å, and lies 0.4 Å off the site, and one Ag atom has moved 1.2 Å off its site, and two S have formed a bond of 2.18 Å. At a charge of 0 the defect has the localised hole. 27% of its orbital is on one Ag, with 40% in all on three S nearby. The Ag's 3 bonds to S, of 2.46 to 2.51 Å, shorten by 0.07 Å. The Ag moves 0.18 Å relative to those neighbours.", "These energies put the crystal 92 meV per atom above its competing phases of other formulas, so it is taken as level with them, which narrows the chemical potentials' range or fixes them.", "The following capture's numbers are only for information, and aren't settled, since the carrier is loosely trapped, and in GaN such a one's emission came out 0.8 eV too low. At a charge of 0 the defect can capture an electron from the conduction-band bottom, which frees 1.25 eV. The atoms then move, by 4.9 amu^½ Å in mass-weighted distance, and give 0.35 eV to phonons, so the emission peaks at 0.90 eV. Of that relaxation, 0.12 eV is the correction for the cell's size, mostly for the ions' polarisation beyond it. The motion and its forces are only those within the cell. By the forces that set off that motion, the phonons' mean energy is 27 meV, and so the Huang–Rhys factor is 13. That makes the band 0.23 eV wide at half its height in the cold, and 0.33 eV at 300 K. The two states' parabolas cross 0.57 eV up, which is the classical barrier to capture without light. Any error in HSE06's gap passes into these energies.", "These numbers aren't settled, and are only for information. Counted from the valence-band top, the runs put the level (+1/0) at 0.04 eV.", "With the Fermi level less than 0.74 eV below the conduction-band bottom its energy is below zero, so it would form until it had pushed the Fermi level back. No growth is in equilibrium with so unstable a crystal. Its own atoms' chemical potentials are on average 0.09 eV higher than those that are used, and one element's may be many times that, which would shift the formation energies, but not the levels.", "The charge 0 is stable by only 0.23 eV, which is within this method's error, so it may not be stable at all. This Mg has no valence electron left to give once the defect's charge is −1, so at +1 the further holes are on the host's atoms. Only the nearest neighbours are listed, so longer bonds may be left out."]}, "run_times": {"this_property": ["Our DFT code, r²SCAN single point (16 atoms, 3×3×3 k-mesh): 25 s on 4 vCPUs (Intel Xeon).", "Our DFT code, HSE06 single point (16 atoms, 48 k-points): 3.5 min on 32 vCPUs (Intel Xeon).", "Our DFT code, r²SCAN single point with band energies (16 atoms, 4×4×4 k-mesh, bands at 4 k-points): 21 s on 16 vCPUs (Intel Xeon).", "Our DFT code, r²SCAN DFPT Γ-point phonons, permittivity and Born charges with their ground state (16 atoms, 4×4×4 k-mesh, further k-points of its own for the field's response): 5.7 min on 16 vCPUs (Intel Xeon).", "pydefect, finite-size charge corrections, 13 runs: 2 to 3 s each on 4 vCPUs (AMD EPYC), summing to 34 s.", "Its runs, timed or not, include those on the perfect crystal, and any on an element, but not those behind its hull of competing phases."]}}